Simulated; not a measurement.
{"material": "amorphous Ti₀.₈Hf₀.₂O₂ on GaN", "family": "amorphous insulators on GaN and silicon carbide", "design": {"channel": "GaN", "host": "Ti", "guest": "Hf", "share": 0.2, "nitrogen": 0}, "what": "one cell of amorphous Ti₀.₈Hf₀.₂O₂", "formula": "Hf7Ti28O70", "method": "Quenched from the melt with the learned potential PET-MAD, which also gave the vibrations, and relaxed with its cell in r²SCAN (our DFT code). The gap with vibrations is from one snapshot, so its difference from the gap at rest is noisy. A gap is at Γ. It passes over one filled level for every 20 anions, and up to as many empty ones that are spread over fewer than ten atoms. The number of empty levels that are passed over is 0 in r²SCAN, 0 in HSE06, and in dielectric-dependent PBE0 0 at rest and 1 in the snapshot. So those four gaps may not all end on the same level. With no empty level passed over in each, and the same filled ones, the gaps would be 3.30, 4.51, 4.94 and 4.44 eV. Our DFT code is version 0.2.0, and VASP is version 6.6.1, in our patched build r10. PET-MAD gives forces in two ways, as the gradient of its energy and by a quicker direct prediction, which needn't agree with it. This cell was quenched with the gradient, and the glasses in the method's own check against measurements with the direct forces. The optical permittivity is from r²SCAN in VASP.", "check_against_measurements": {"summary": "Barriers for holes were compared with 18 photoemission values from three groups, mostly of simple oxides on GaN. A change of insulator within one group's values was 0.63 eV off, against 1.03 eV for predicting no change, but among the metal oxides alone it was hardly better than predicting no change. Barriers for electrons failed the same check (1.6 eV off, no better than no change), and oxynitrides, the interface's own dipole and the other properties are unchecked.", "properties": {"barrier for holes": {"bar": "missed, with an error in a change of 0.63 eV, where 0.5 was allowed and predicting no change gives 1.03", "least_change_taken_as_resolved": "0.65 eV"}}, "failed": {"barrier for electrons": "an error in a change of 1.63 eV, against a bar of 0.50 and 1.60 for predicting no change"}}, "known_limit": "Against 12 measured cases on GaN and SiC, ten of this method's conduction edges were within about 0.8 eV, as often high as low. MgO's was about 3 eV too low, and that of an oxide of Al and Ti 1.5 eV too high. So a change in the barrier for electrons between insulators was no better than predicting none.", "caveats": ["By our own rule, a cell is partly crystallised if its cations' strongest Bragg peak is over half a perfect crystal's. Glassy ones have 0.15 to 0.4 of it, and some lie between.", "The hybrid's gaps of these glasses can miss those of real films by about 2 eV either way. Silica's is 9.9 eV against a measured 8.9 (Afanas'ev and Stesmans, 2000), and MgO's barriers on GaN are 2.3 eV for holes and 0.1 for electrons, against a measured 1.2 and 2.8 (Supardan and colleagues, 2019)."], "quench_ps": 13.8, "partly_crystallised": false, "density_g_cm3": 4.513, "optical_permittivity_zz": 4.643, "gap_ev": {"r2scan": 3.3, "hse06": 4.515, "dielectric_dependent_pbe0": 4.945, "dielectric_dependent_pbe0_with_vibrations": 4.583}, "cations": {"Hf": {"anions_around": 6.571, "median_bond_angstrom": 2.115}, "Ti": {"anions_around": 5.393, "median_bond_angstrom": 1.933}}, "largest_force_left_ev_angstrom": 0.039, "structure_from_learned_potential": {"lattice_angstrom": [[11.063, 0.0, 0.0], [0.0, 11.063, 0.0], [0.0, 0.0, 11.063]], "sites_fractional": [["O", 0.0916, 0.6141, 0.3113], ["O", 0.9374, 0.116, 0.9276], ["O", 0.2816, 0.4399, 0.6832], ["O", 0.7075, 0.2027, 0.9655], ["O", 0.4742, 0.3849, 0.5415], ["O", 0.0542, 0.1453, 0.1487], ["O", 0.3586, 0.3749, 0.94], ["Ti", 0.875, 0.8372, 0.4751], ["Ti", 0.8849, 0.3309, 0.4333], ["O", 0.5093, 0.78, 0.9013], ["Ti", 0.765, 0.0587, 0.9294], ["O", 0.7578, 0.4229, 0.5672], ["O", 0.142, 0.7042, 0.1215], ["Ti", 0.8423, 0.6003, 0.0559], ["Ti", 0.3928, 0.4662, 0.3704], ["O", 0.9893, 0.2033, 0.3906], ["Ti", 0.2572, 0.469, 0.8515], ["O", 0.6097, 0.42, 0.9073], ["O", 0.8232, 0.9966, 0.0819], ["O", 0.0042, 0.863, 0.7584], ["Ti", 0.1043, 0.7943, 0.2632], ["Ti", 0.9978, 0.0254, 0.0633], ["Ti", 0.8816, 0.9723, 0.7004], ["O", 0.1733, 0.5887, 0.919], ["O", 0.3313, 0.5564, 0.2415], ["O", 0.3642, 0.8906, 0.4625], ["Ti", 0.7435, 0.5845, 0.5983], ["O", 0.8732, 0.2227, 0.5638], ["O", 0.6086, 0.5582, 0.7119], ["O", 0.1843, 0.0064, 0.6138], ["Hf", 0.4546, 0.1765, 0.1942], ["O", 0.9891, 0.8987, 0.1978], ["O", 0.1024, 0.9222, 0.9781], ["O", 0.035, 0.7963, 0.428], ["Ti", 0.0466, 0.1282, 0.541], ["O", 0.1411, 0.5865, 0.5729], ["Hf", 0.1626, 0.9753, 0.7981], ["O", 0.4199, 0.7351, 0.6418], ["O", 0.5051, 0.7845, 0.3322], ["Hf", 0.1325, 0.2495, 0.275], ["O", 0.8588, 0.7034, 0.1823], ["O", 0.1922, 0.131, 0.8927], ["O", 0.6338, 0.1873, 0.5456], ["Ti", 0.2601, 0.2478, 0.0003], ["Ti", 0.558, 0.2742, 0.9406], ["Ti", 0.4601, 0.651, 0.2028], ["Hf", 0.5383, 0.0489, 0.7273], ["O", 0.7531, 0.0879, 0.7431], ["O", 0.226, 0.7981, 0.8339], ["O", 0.2796, 0.1835, 0.1725], ["Ti", 0.6462, 0.4106, 0.2286], ["O", 0.7563, 0.3434, 0.33], ["Ti", 0.5151, 0.7995, 0.5134], ["Ti", 0.0243, 0.2389, 0.8156], ["O", 0.4802, 0.3073, 0.3289], ["O", 0.7992, 0.8978, 0.8485], ["O", 0.4199, 0.1774, 0.0016], ["O", 0.7789, 0.8832, 0.3495], ["O", 0.7365, 0.4952, 0.1248], ["O", 0.6226, 0.6774, 0.5193], ["O", 0.8527, 0.6183, 0.716], ["O", 0.188, 0.373, 0.1263], ["Ti", 0.3849, 0.7891, 0.7933], ["Hf", 0.5759, 0.5933, 0.8987], ["O", 0.8866, 0.3133, 0.7899], ["O", 0.4225, 0.0864, 0.3634], ["O", 0.9956, 0.4461, 0.4913], ["O", 0.3785, 0.9581, 0.7761], ["O", 0.9587, 0.7129, 0.949], ["O", 0.8609, 0.6589, 0.4805], ["Hf", 0.7418, 0.2733, 0.6804], ["Ti", 0.5388, 0.8904, 0.0374], ["O", 0.2369, 0.3765, 0.4134], ["O", 0.7458, 0.6574, 0.9222], ["O", 0.0127, 0.3921, 0.2698], ["O", 0.1018, 0.2745, 0.634], ["O", 0.5745, 0.9251, 0.5992], ["O", 0.6651, 0.8266, 0.1055], ["Ti", 0.4946, 0.2291, 0.4875], ["O", 0.1844, 0.1272, 0.4231], ["O", 0.937, 0.9929, 0.532], ["Ti", 0.8115, 0.8593, 0.1917], ["O", 0.511, 0.5909, 0.0667], ["Ti", 0.0276, 0.6186, 0.4635], ["O", 0.2373, 0.8838, 0.2703], ["O", 0.4127, 0.8063, 0.13], ["O", 0.3806, 0.5868, 0.4735], ["O", 0.0147, 0.0906, 0.7214], ["O", 0.9748, 0.5059, 0.0592], ["Ti", 0.4051, 0.9081, 0.2836], ["Ti", 0.0905, 0.4984, 0.1717], ["Ti", 0.16, 0.4155, 0.5587], ["Ti", 0.3041, 0.0375, 0.503], ["O", 0.8101, 0.836, 0.6286], ["Hf", 0.4395, 0.5406, 0.6385], ["O", 0.3966, 0.5905, 0.8183], ["O", 0.1365, 0.3469, 0.8829], ["O", 0.4061, 0.1304, 0.6006], ["O", 0.5897, 0.0033, 0.9112], ["O", 0.5674, 0.2275, 0.7723], ["Ti", 0.1205, 0.7387, 0.9652], ["O", 0.5729, 0.3014, 0.1235], ["Ti", 0.867, 0.7498, 0.8145], ["O", 0.5496, 0.5307, 0.3012], ["O", 0.5055, 0.0041, 0.1669]]}, "structure_after_r2scan": {"lattice_angstrom": [[11.132, -0.302, -0.079], [-0.302, 11.065, 0.103], [-0.079, 0.103, 11.091]], "sites_fractional": [["O", 0.0785, 0.6099, 0.3119], ["O", 0.9469, 0.1117, 0.9212], ["O", 0.2781, 0.4474, 0.6806], ["O", 0.7316, 0.2074, 0.9636], ["O", 0.4741, 0.3911, 0.5474], ["O", 0.06, 0.1401, 0.1442], ["O", 0.3476, 0.3933, 0.9479], ["Ti", 0.8771, 0.8372, 0.474], ["Ti", 0.9001, 0.3187, 0.4121], ["O", 0.5088, 0.7822, 0.9041], ["Ti", 0.7673, 0.0585, 0.9264], ["O", 0.7396, 0.434, 0.5891], ["O", 0.1396, 0.6954, 0.1209], ["Ti", 0.8379, 0.5971, 0.0615], ["Ti", 0.3901, 0.4683, 0.3718], ["O", 0.9974, 0.1871, 0.386], ["Ti", 0.2519, 0.4779, 0.848], ["O", 0.6011, 0.4209, 0.9229], ["O", 0.8283, 0.9924, 0.0768], ["O", 0.0014, 0.8623, 0.7613], ["Ti", 0.0976, 0.7873, 0.2592], ["Ti", 0.0023, 0.0197, 0.0585], ["Ti", 0.8791, 0.9686, 0.6998], ["O", 0.1641, 0.5922, 0.9089], ["O", 0.3298, 0.5581, 0.2441], ["O", 0.3585, 0.8817, 0.4605], ["Ti", 0.7356, 0.5923, 0.6075], ["O", 0.8703, 0.2295, 0.5512], ["O", 0.6049, 0.5698, 0.7265], ["O", 0.187, 0.0057, 0.6112], ["Hf", 0.4543, 0.1746, 0.192], ["O", 0.9905, 0.8937, 0.1912], ["O", 0.1062, 0.9212, 0.9766], ["O", 0.0316, 0.7947, 0.4229], ["Ti", 0.0602, 0.1233, 0.5384], ["O", 0.1344, 0.591, 0.5714], ["Hf", 0.1628, 0.9778, 0.7971], ["O", 0.4137, 0.7393, 0.6424], ["O", 0.5053, 0.7893, 0.3339], ["Hf", 0.1364, 0.2471, 0.271], ["O", 0.8547, 0.7016, 0.1849], ["O", 0.2017, 0.1329, 0.8863], ["O", 0.6299, 0.1859, 0.554], ["Ti", 0.2626, 0.2559, 0.997], ["Ti", 0.5792, 0.2659, 0.9457], ["Ti", 0.4626, 0.6528, 0.2061], ["Hf", 0.5497, 0.0565, 0.7148], ["O", 0.7566, 0.0845, 0.7394], ["O", 0.229, 0.8065, 0.8365], ["O", 0.2829, 0.1974, 0.1671], ["Ti", 0.6419, 0.4066, 0.2418], ["O", 0.7526, 0.346, 0.3435], ["Ti", 0.5107, 0.8017, 0.5113], ["Ti", 0.0286, 0.233, 0.8125], ["O", 0.4775, 0.3052, 0.3316], ["O", 0.7989, 0.8966, 0.8467], ["O", 0.4262, 0.1923, 0.9991], ["O", 0.7835, 0.8823, 0.3473], ["O", 0.7298, 0.4953, 0.1365], ["O", 0.6017, 0.669, 0.5282], ["O", 0.8506, 0.6214, 0.7252], ["O", 0.1803, 0.3786, 0.1264], ["Ti", 0.3856, 0.7947, 0.793], ["Hf", 0.5693, 0.5942, 0.9061], ["O", 0.9001, 0.3124, 0.7821], ["O", 0.4168, 0.0722, 0.3514], ["O", 0.9923, 0.4425, 0.4883], ["O", 0.3937, 0.9607, 0.7707], ["O", 0.9583, 0.7129, 0.9558], ["O", 0.8544, 0.6585, 0.4864], ["Hf", 0.7544, 0.2756, 0.6751], ["Ti", 0.5379, 0.8901, 0.0391], ["O", 0.2326, 0.3765, 0.4105], ["O", 0.7421, 0.6586, 0.9326], ["O", 0.0095, 0.3785, 0.2708], ["O", 0.1067, 0.2728, 0.6231], ["O", 0.577, 0.9289, 0.5902], ["O", 0.6585, 0.8259, 0.1146], ["Ti", 0.4965, 0.2421, 0.4938], ["O", 0.194, 0.1255, 0.4187], ["O", 0.9414, 0.9903, 0.5318], ["Ti", 0.8112, 0.8564, 0.1903], ["O", 0.5067, 0.5905, 0.073], ["Ti", 0.018, 0.6171, 0.4652], ["O", 0.2334, 0.8785, 0.2653], ["O", 0.4099, 0.8022, 0.1297], ["O", 0.3713, 0.5843, 0.4745], ["O", 0.0198, 0.0873, 0.7159], ["O", 0.9668, 0.5025, 0.0643], ["Ti", 0.4007, 0.9047, 0.2802], ["Ti", 0.0861, 0.4973, 0.1717], ["Ti", 0.1598, 0.4217, 0.5528], ["Ti", 0.3064, 0.0301, 0.4958], ["O", 0.8044, 0.8342, 0.625], ["Hf", 0.4424, 0.5509, 0.6397], ["O", 0.3943, 0.5941, 0.8192], ["O", 0.1374, 0.3443, 0.8823], ["O", 0.4091, 0.1284, 0.5926], ["O", 0.5976, 0.0088, 0.9145], ["O", 0.5824, 0.2297, 0.7755], ["Ti", 0.1212, 0.7383, 0.9649], ["O", 0.593, 0.2859, 0.1349], ["Ti", 0.8661, 0.7495, 0.8225], ["O", 0.5463, 0.5301, 0.3062], ["O", 0.4982, 0.0049, 0.1577]]}, "run_times": ["r²SCAN and HSE06 on the channel's crystal in our DFT code (4 atoms): 11 s on 16 vCPUs (Intel Xeon).", "melt and quench of the insulator on the channel with PET-MAD, 10 runs (282 atoms): 697 to 2,134 s each on 16 vCPUs (AMD EPYC, Intel Xeon).", "r²SCAN relaxation of the stack in our DFT code, 10 runs (372 atoms): 369 to 894 s each on 16 vCPUs (AMD EPYC).", "melt, quench and vibrations of the glass with PET-MAD, on its energy's gradient, 6 runs (105 atoms): 3,963 to 4,126 s each on 4 vCPUs (AMD EPYC).", "r²SCAN relaxation of the glass in our DFT code, 6 runs (105 atoms): 159 to 551 s each on 16 vCPUs (AMD EPYC, Intel Xeon).", "levels of the glass in our DFT code, once with HSE06 and twice with dielectric-dependent PBE0, 6 runs (105 atoms): 315 to 553 s each on 16 vCPUs (AMD EPYC, Intel Xeon)."]}